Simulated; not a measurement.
{"formula": "Cs2Pt3Po4", "space_group": "Fmmm", "property": "band gap", "method": {"name": "HSE06, without phonons or spin–orbit coupling, but for the values that name the coupling", "program": "dft", "known_error": "In our tests on nine compounds of Pd, Pt or Ir without moments, none an oxide, fluoride or chloride, HSE06 missed the measured gap by 0.3 eV on average, either way."}, "notes": ["HSE06's band edges were sought on its k-mesh, at points where the ground state's bands lie at or near their edges, and where its own levels pointed to a narrower gap. So a place that symmetry doesn't fix is usually taken from those bands, and is only rough.", "The change that spin–orbit coupling makes to the gap is from HSE06 made self-consistent with it.", "Coordinates of k are in the reciprocal axes of the conventional cell.", "The remaining notes are on the crystal's structure and ground state.", "Nearly all the compounds of Po from which the hull is built are copies of like elements' compounds, so a missing competing phase is likelier than usual.", "The ground state's two gaps alone don't show whether spin–orbit coupling has inverted the bands."], "caution": "Some of these results are doubtful; see the notes after them.", "values": {"band_gap_eV": 1.05, "gap_type": "indirect", "valence_top_at": "near k = (0.67, 0, 0)", "conduction_bottom_at": "near k = (0.46, 0, 1)", "least_direct_gap_eV": 1.13, "least_direct_gap_at": "near k = (0.69, 0, 0)", "band_gap_with_spin_orbit_eV": 0.77, "least_direct_gap_with_spin_orbit_eV": 0.88}, "structure": {"cell": {"a": 7.075, "b": 12.412, "c": 14.255}, "sites": [["Cs", "8i", 0, 0, 0.3679], ["Pt", "4a", 0, 0, 0], ["Pt", "8e", 0.25, 0.25, 0], ["Po", "16m", 0, 0.1661, 0.1241]], "relaxed_in": "r²SCAN+rVV10", "starting_structure": "a guess, made by putting other elements into another crystal's structure, with its cell estimated from like compounds, by learned potentials and a fit to DFT's volumes"}, "ground_state": {"method": "r²SCAN+rVV10", "program": "dft", "energy_above_hull_meV_per_atom": 28, "band_gap_eV": 0.67, "band_gap_with_spin_orbit_eV": 0.48, "magnetic_order": "none"}, "notes_on_the_results": {"notes": ["In so narrow a gap the coupling may have inverted the bands, which this calculation doesn't check."]}, "run_times": {"this_property": ["HSE06 single point with band energies, 3 runs (9 atoms): from 40 s (3×3×3 k-mesh, bands at 8 k-points) to 91 s (45 k-points, bands at 9 k-points) on 16 vCPUs (Intel Xeon), summing to 3.4 min.", "HSE06+SOC single point with band energies (9 atoms, 45 k-points, bands at 4 k-points): 15 min on 32 vCPUs (Intel Xeon).", "Together these used 8.7 vCPU-hours."]}}